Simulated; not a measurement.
{"formula": "Ra2PdO3", "space_group": "Immm", "property": "spin–orbit splittings at the band edges", "method": {"name": "r²SCAN with spin–orbit coupling", "program": "dft", "known_error": "In our tests on 11 semiconductors with no atom heavier than tellurium, r²SCAN's split-off energies were typically 5% under the measured ones (in Carrier and Wei, arXiv:cond-mat/0403409), while its gaps are usually too narrow, and its spin splittings have had only one test against measurement (Sakano et al., arXiv:1205.3005)."}, "notes": ["The bands, and so the gap, were made self-consistent with spin–orbit coupling, with no atom moved.", "The crystal has an inversion, which with time reversal keeps every level twofold, so no band's spins are split.", "Coordinates of k are in the reciprocal axes of the conventional cell.", "The remaining notes are on the crystal's structure and ground state.", "Nearly all the compounds of Ra from which the hull is built are copies of like elements' compounds, so a missing competing phase is likelier than usual."], "caution": "The crystal's structure or ground state is in some doubt; see the notes after the results.", "structure": {"cell": {"a": 4.002, "b": 4.154, "c": 13.623}, "sites": [["Ra", "4i", 0, 0, 0.3554], ["Pd", "2a", 0, 0, 0], ["O", "2d", 0.5, 0, 0.5], ["O", "4i", 0, 0, 0.1515]], "relaxed_in": "r²SCAN", "starting_structure": "a guess, made by putting other elements into another crystal's structure, with its cell estimated from like compounds, by learned potentials and a fit to DFT's volumes"}, "values": {"r²SCAN_gap_without_the_coupling_eV": 0.11, "r²SCAN_gap_with_the_coupling_eV": 0.11, "valence_top_at": "zone-boundary point k = (0.5, 0.5, 0)", "conduction_bottom_at": "zone-boundary point k = (0, 0, 1)", "valence_spin_splitting_meV": 0, "valence_spin_splitting_coefficient_α_eV_Å": 0, "conduction_spin_splitting_meV": 0, "conduction_spin_splitting_coefficient_α_eV_Å": 0}, "ground_state": {"method": "r²SCAN", "program": "dft", "energy_above_hull_meV_per_atom": 0, "magnetic_order": "none"}, "notes_on_the_results": {"notes": ["Without the coupling, neither edge is a threefold level that lies clear of the other bands, so no split-off energy is given.", "The remaining notes are on the crystal's structure and ground state.", "In r²SCAN, a gap as narrow as this crystal's is often half the real one, or less."]}, "run_times": {"this_property": ["r²SCAN+SOC single point with band energies (6 atoms, 147 k-points, with a search for the band edges over many further k-points): 29 s on 16 vCPUs (AMD EPYC)."]}}